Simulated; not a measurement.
{"formula": "BaGd2CuO5", "space_group": "Pnma", "property": "relaxed structure and ground state", "method": {"name": "r²SCAN0", "program": "dft", "in_general": "The crystal is relaxed with density functional theory in a plane-wave PAW code, using r²SCAN0, a hybrid of r²SCAN with a quarter of exact exchange, with spin. DFT starts from a learned potential's guess (PET-MAD or PET-OMat) where that lies near the starting structure, and from the starting structure too where the guess goes far. A few collinear magnetic orders are tried wherever a moment survives, and the relaxation keeps the starting symmetry unless such an order lowers it. All this is at 0 K, for perfectly ordered crystals, without zero-point energy, spin–orbit coupling, a Hubbard U or long-range dispersion forces. Here r²SCAN relaxes each crystal first and searches its magnetic orders. r²SCAN0 then relaxes it again on a coarser k-mesh, and its energy is corrected to the usual mesh by the change that r²SCAN shows between the two. In HSE06, where we tested it, that leaves an error of about 2 meV per atom in an insulator, and up to 20 in a metal. Where both functionals give a crystal no moments and a gap of over 0.15 eV, and r²SCAN shows that the coarser mesh displaces its structure, that is corrected in the same way."}, "structure": {"cell": {"a": 12.268, "b": 5.7, "c": 7.206}, "sites": [["Ba", "4c", 0.0945, 0.25, 0.0692], ["Gd", "4c", 0.2113, 0.25, 0.6149], ["Gd", "4c", 0.426, 0.25, 0.8949], ["Cu", "4c", 0.3402, 0.25, 0.286], ["O", "4c", 0.401, 0.25, 0.5765], ["O", "8d", 0.0677, 0.5102, 0.6673], ["O", "8d", 0.228, 0.0075, 0.352]], "relaxed_in": "r²SCAN0", "starting_structure": "a calculated one from the Materials Project", "before_relaxation": {"space_group": "Pnma", "cell": {"a": 12.377, "b": 5.767, "c": 7.337}, "sites": [["Ba", "4c", 0.0938, 0.25, 0.0722], ["Gd", "4c", 0.2124, 0.25, 0.6149], ["Gd", "4c", 0.4259, 0.25, 0.8962], ["Cu", "4c", 0.339, 0.25, 0.2835], ["O", "4c", 0.4001, 0.25, 0.5825], ["O", "8d", 0.0673, 0.5079, 0.6662], ["O", "8d", 0.2276, 0.0059, 0.3545]]}}, "values": {"volume_Å3_per_atom": 14.0, "density_g_per_cm3": 7.85, "formation_energy_eV_per_atom": -2.96, "band_gap_eV": 5.16, "least_direct_gap_eV": 5.21, "magnetic_order": "antiferromagnetic", "net_spin_moment_μB_per_formula_unit": 0.0, "largest_atomic_spin_moment_μB": 6.91}, "notes_on_the_results": {"notes": ["Relaxed BaGd₂CuO₅: space group Pnma, 36 atoms in the primitive cell, 14.00 Å³ per atom, 7.85 g/cm³", "Neighbours: Ba has 11 O at 2.60 to 3.27 Å. Gd1 has 7 O at 2.33 to 2.37 Å. Gd2 has 7 O at 2.31 to 2.41 Å and 1 Cu at 3.01 Å. Cu has 5 O (2 at 1.97, 2 at 2.01 and 1 at 2.22 Å) and 2 Gd at 2.85 and 3.01 Å [CuO₅ square pyramid]. O1 has 1 Cu at 2.22 Å, 2 Gd at 2.31 and 2.34 Å and 3 Ba (1 at 2.60 and 2 at 2.85 Å). O2 and O3 have 1 Cu at 1.97 to 2.01 Å, 3 Gd at 2.33 to 2.41 Å and 2 Ba at 2.96 to 3.27 Å. The shortest Ba–Cu distance is 3.29 Å, Gd–Gd 3.32 Å, Ba–Gd 3.57 Å and Ba–Ba 3.81 Å.", "Formation energy: −2.960 eV per atom, from bcc Ba (space group Im-3m), hcp Gd (space group P6_3/mmc, antiferromagnetic in the lowest state that our search found in r²SCAN0, unlike the real metal), fcc Cu (space group Fm-3m) and O₂ molecules.", "Magnetism: antiferromagnetic, with no net moment. Cu spins are parallel out to 5.70 Å, and opposed in all of the Cu–Cu pairs at 5.75 Å and in all at 6.16 Å. Gd spins are opposed in all of the Gd1–Gd2 pairs at 3.32 Å and in none at 3.50 Å. The moments within atomic spheres, whose radii are about 0.4 of each atom's shortest bond and so grow with it, are Gd1 ±6.91, Gd2 ±6.90, Cu ±0.75, O2 ±0.08, O3 ±0.08 μB. r²SCAN searched the magnetic orders from 64 collinear starts, and its best with opposed spins was then relaxed in r²SCAN0, as were parallel spins. In r²SCAN0 it lies 2.2 meV per Gd or Cu atom below them. In r²SCAN itself, the best order with opposed spins lies 8.4 meV per Gd or Cu atom below parallel spins.", "r²SCAN had relaxed the crystal to 14.13 Å³ per atom.", "Band gap (r²SCAN0): 5.16 eV, indirect, from the zone-boundary point k = (0.5, 0, 0) to a point near k = (0.5, 0.38, 0). The least direct gap is 5.21 eV, at a point near k = (0.5, 0.38, 0). On this structure r²SCAN's gap is 1.55 eV, from the zone-boundary point k = (0.5, 0, 0.5) to the zone-boundary point k = (0.5, 0.5, 0.5), and its least direct gap is 1.65 eV. Here k is in the reciprocal axes of the conventional cell."]}, "run_times": {"this_calculation": ["The learned potential PET-OMat, first guess at the structure, which DFT may not use (36 atoms): 17 s on 4 vCPUs (AMD EPYC).", "r²SCAN single point, 3 runs (36 atoms, spin-polarised): from 53 s (16 k-points) to 84 s (18 k-points) on 4 vCPUs, summing to 3.3 min.", "r²SCAN single point, 74 runs (spin-polarised): from 11 s (36 atoms, 24 k-points, light settings) to 2.4 min (36 atoms, 96 k-points) on 16 vCPUs, summing to 54 min.", "r²SCAN relaxation (36 atoms, 40 k-points, spin-polarised, 5 steps): 63 s on 16 vCPUs (Intel Xeon).", "r²SCAN0 single point, 2 runs (36 atoms, 18 k-points, spin-polarised): 2.6 to 2.8 min each on 32 vCPUs (Intel Xeon).", "PBEsol+U single point, 4 runs (36 atoms, 6 k-points, spin-polarised): 18 to 34 s each on 4 vCPUs (Intel Xeon), summing to 1.7 min.", "PBEsol+U search for the lowest filling of the orbitals, 2 runs (36 atoms, 6 k-points, spin-polarised, light settings): 2.1 to 2.8 min each on 4 vCPUs (Intel Xeon).", "r²SCAN0 single point, 2 runs (36 atoms, 18 k-points, spin-polarised): 8.2 to 14 min each on 32 vCPUs.", "r²SCAN0 relaxation, 2 runs (36 atoms, 18 k-points, spin-polarised, 5 steps): 3.7 to 7.2 min each on 32 vCPUs (Intel Xeon).", "r²SCAN single point with band energies, 3 runs (36 atoms, 105 k-points, spin-polarised): from 72 s (bands at 31 k-points) to 1.8 min (bands at 69 k-points) on 16 vCPUs (AMD EPYC), summing to 4.5 min.", "r²SCAN0 single point with band energies (36 atoms, 18 k-points, bands at 5 k-points, spin-polarised): 3.5 min on 32 vCPUs (Intel Xeon).", "Together these used 39 vCPU-hours."]}}